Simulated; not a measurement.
{"title": "F₂ breaking the Si–Si back bond of (*Si)₂(*SiH)SiH, on Si(100)-(2×1), with one H on each dimer atom (strained by +2%)", "sort": "cleavage of a back bond", "process": "chemical etching, by neutral molecules or atoms in a vacuum, with no ions, light or solvent", "equation": "(*Si)₂(*SiH)SiH + F₂(g) → (*Si)(*SiH)SiHF + *SiF", "notation": "A star marks an atom that is bound to the rest of the solid, a dot a dangling bond, and (g) one molecule or atom in the gas.", "surface": "Si(100)-(2×1), with one H on each dimer atom. The slab was stretched by 2% along both directions of its plane, and its held atoms kept their heights.", "molecules": ["F₂, fluorine"], "series": [{"series": "A molecule breaks one of a surface atom's bonds (the proton's relay: none; the surface: Si(100)-(2×1), with one H on each dimer atom; the site: 1; the bond: to *Si (a back bond); the atom's end groups: H; the atom's bonds to the solid: 3; the strain, in %: 2)", "what_changes": "the etchant", "here": "F₂"}, {"series": "A molecule breaks one of a surface atom's bonds (the etchant: F₂; the proton's relay: none; the surface: Si(100)-(2×1), with one H on each dimer atom; the site: 1; the atom's end groups: H; the atom's bonds to the solid: 3; the strain, in %: 2; the kind of bond: one to the solid)", "what_changes": "the bond", "here": "to *Si (a back bond)"}, {"series": "A molecule breaks one of a surface atom's bonds (the etchant: F₂; the proton's relay: none; the surface: Si(100)-(2×1), with one H on each dimer atom; the site: 1; the bond: to *Si (a back bond); the atom's end groups: H; the atom's bonds to the solid: 3)", "what_changes": "the strain, in %", "here": "2"}], "method": {"slab": "The slab was cut from the bulk crystal, with 7 atomic layers and an H-capped back. The lowest 2 layers and their H are held. For this record DFT relaxed all but the 32 held atoms of the slab's 80 (Si₅₆H₂₄), in a periodic cell of 11.09 by 11.09 Å at 90° (1.23 nm²) that is 22.5 Å high. The cell's sides and the held atoms' places were set beforehand, with our DFT code, another plane-wave PAW code.", "dft": "Plane-wave PAW DFT in VASP 6.6.1, with a cutoff of 500 eV, a 2×2 mesh of k-points shifted from Γ by 0.5 and 0.5 of a step, Gaussian smearing of 0.01 eV and a dipole correction. Each gas is one molecule in a box, at the same cutoff. The PAW datasets are VASP's F_GW_new, H_GW and Si, whose projectors are applied in real space on slabs. Structures were converged on r²SCAN+rVV10's own forces, to 0.03 eV/Å unless a doubt says otherwise, by our optimiser, in which a learned potential only chooses the next point. Each energy is then a single point from a fresh start, with its total moment held at a whole number. Where a closed shell on a slab had orbitals that polarise easily, or a narrow gap, a start with opposed moments was tried too, and a triplet if that won, if the gap was narrow or, in r²SCAN+rVV10, if one atom had filled and empty levels close together. A molecule with a small gap was tried at other total moments. Other methods began from r²SCAN+rVV10's moments, and on a slab kept an open shell's total. The lowest state is given, and that search can miss a lower one. The values in HSE06-D3(BJ), rev-vdW-DF2 and RPBE are such single points on r²SCAN+rVV10's structures, and not those methods' own minima or saddles. RPBE has no dispersion term, so can put a state that dispersion binds, as it does a large adsorbed molecule, far too high. Short launches in RPBE start each run, seed its spins, and print the charges of r²SCAN+rVV10's orbitals, which they then hold still. Their energies and forces, of which VASP can warn, aren't used. HSE06's exact exchange is on VASP's coarser grid (PRECFOCK = Fast), which by an estimate puts about 1% of such cases off by 0.02 to 0.05 eV, or over 10% of a small value.", "search": "Paths were searched with the potential PET-MAD (PET-MAD-S 1.6, learned from r²SCAN without spin), with D3(BJ) added. From 2 choices of reacting atoms it relaxed 80 poses with the bonds half made, tried to climb from 16 of them to saddles, and drove the bonds from 26 other starts, and found 0 paths. A path, or another reaction altogether, may exist. Beside those counts, a second search from 40 new starts, with another learned potential, offered DFT no further path. Paths that begin after some other reaction were refused. That was so for 2 of the first search's tries, so another reaction may come first. Products with no other broken bond were also sought from every side of the bond. In a further try DFT led the etchant to the bond along 1 open line, which PET-MAD had helped to choose. On a line, one of the etchant's atoms was held near points 0.2 Å apart while the rest relaxed roughly, and was then let go. Saddles were sought freely from the humps of any line that ended as asked. Of 1 start, none gave the step's new bonds with no other change, and 1 took the etchant to another atom or bond.", "zero_point_terms": "They are harmonic, from the vibrations of 12 atoms at and around the reacting bonds, with all the others held. DFT's are from central differences of 0.03 Å, which soften the turning of an X–H, so that a free H₂'s or HF's reads up to about 200i cm⁻¹. "}, "known_errors": ["Where 17 saddles from the same search were set against experiments, mostly for small molecules on silicon and metals, r²SCAN+rVV10's energy from the gas was off by 0.38 eV on average (70% of their mean size), and too low in 16. Against seven measured activation energies of eliminations from silanes, halodisilanes and germanes in the gas, r²SCAN+rVV10 with zero-point terms was off by 0.18 eV on average (8%), and missed our mark on the changes between like reactions (0.28 eV off, or about 100% of their mean size). On those molecules ωB97M-V (7%) and CCSD(T) (5%) met our marks. The highest step of one atom's removal didn't predict the measured activation energies of eight whole etches of Si and SiO₂, and missed our mark. Three of those, all by halogens or their atoms, had a stage for which no path to a stable product was found, and the other five were off by 0.8 eV on average (about 80%). These checks, and any counts of repeated searches, are from calculations in our DFT code, another code. The quickest 26 of 28 steps that were searched afresh in both codes had the same sort of outcome, though in one a search found only a part of the path. Their r²SCAN+rVV10 barriers and other energies differed by a mean 0.018 eV (under 2%), and by at most 0.05 eV but for two reaction energies (0.13 and 0.28 eV), whose searches probably found different products. The other 2 weren't compared.", "In a random 44 steps with a whole barrier, a harder search from another seed moved that by a mean 0.04 eV (3%), and lowered no highest saddle by over 0.05 eV, but in two it found only a barrier 0.3 or 0.5 eV (5 or 48%) higher. Of eight with a partial or stray path, it lowered one by 1.05 eV (75% of those barriers' mean). Of 11 with no barrier, it gave a saddle in one. ", "Energies are electronic ones, extrapolated to no smearing, with no zero-point, thermal or entropy terms and no spin–orbit coupling. They hold for this slab and coverage, and the slab's size wasn't varied for this case."], "doubts": ["In this step both of the molecule's halves form new bonds. A step in which one atom is taken and the rest escapes as a radical wasn't searched, and may be easier.", "This is the flat monohydride, whereas a wafer that was last cleaned in HF is rougher and richer in H."], "reacting_bonds": {"mechanism_searched": "The reacting Si atom gains F, and the Si atom from which it parts gains F.", "where_the_product's_search_began": "directly", "bonds_to_form": ["Si49–F81", "Si48–F82"], "bonds_to_break": ["F81–F82", "Si49–Si48"]}, "outcome": "No path for this step was found, so the barrier is unknown. The search ended thus: “The search with the potential found no path.” The product is the lowest that a separate search with the potential found, relaxed by DFT.", "values": [{"quantity": "barrier", "definition": "No path was found.", "eV": null}, {"quantity": "reaction energy", "definition": "The energy of the surface after the step less that of the reactants apart. It's negative where the step releases energy.", "eV": {"r²SCAN+rVV10": -7.07, "HSE06-D3(BJ)": -6.86, "rev-vdW-DF2": -6.69, "RPBE": -6.15}, "agreement": "The slab's 3 methods with dispersion agree on the sign, and span 0.38 eV, or 5% of r²SCAN+rVV10's value. RPBE, without dispersion, has the same sign as r²SCAN+rVV10.", "zero_point_term_to_add_eV": {"r²SCAN+rVV10": 0.08}}], "states": {"about": "All of these are r²SCAN+rVV10's, unless a key names another method. An atom's number is its place in the cell, and a bonded neighbour is any atom within about 1.3 times the sum of the covalent radii, which at a saddle can be a mere contact. Energies count from the surface before the step, with any arriving gas far away. Stiff vibrations are the harmonic ones above 1300 cm⁻¹, of the atoms around the reacting bonds alone. A slab's gap and edges are those of the whole thin slab at its k-points, surface states and underside included, so they aren't the material's own. Those points omit Γ, so they can overstate even the slab's gap, and serve only to compare states. Where a molecule has no bound empty level, its LUMO is a state of its box. The dipole is the whole cell's, and is positive where its positive end is on top. Bader's charges are left out where their basins were doubtful, and on a slab with covalent bonds between like atoms, where their signs can mislead. Hirshfeld's are on another scale, and are usually several times smaller. ", "in_order": [{"state": "the surface before the step", "is": "a minimum", "lengths_Å": {"Si49–Si48": 2.38}, "stiff_vibrations_per_cm": [2150, 2152, 2157], "bonded_neighbours_Å": {"Si48": "Si36 2.36, Si56 2.38, Si49 2.38, Si33 2.41", "Si49": "H73 1.49, Si48 2.38, Si41 2.38, Si52 2.42"}, "hirshfeld_charges_e": {"Si48": 0.0, "Si49": 0.07}, "gap_eV": {"r²SCAN+rVV10": 1.65, "HSE06-D3(BJ)": 2.08}, "band_edges_from_the_vacuum_eV": {"r²SCAN+rVV10": {"highest_filled": -5.44, "lowest_empty": -3.79}, "HSE06-D3(BJ)": {"highest_filled": -5.68, "lowest_empty": -3.6}}, "dipole_e_Å": 0.04}, {"state": "the arriving gas", "is": "a molecule of F₂", "lengths_Å": {"F81–F82": 1.4}, "bonded_neighbours_Å": {"F81": "F82 1.40", "F82": "F81 1.40"}, "hirshfeld_charges_e": {"F81": 0.0, "F82": 0.0}, "homo_lumo_gap_eV": {"r²SCAN+rVV10": 4.66, "HSE06-D3(BJ)": 7.13}}, {"state": "the surface after the step", "is": "a minimum", "energy_eV": -7.07, "lengths_Å": {"Si49–F81": 1.6, "Si48–F82": 1.63, "F81–F82": 2.47, "Si49–Si48": 3.91}, "stiff_vibrations_per_cm": [2115, 2146, 2165], "bonded_neighbours_Å": {"Si48": "F82 1.63, Si56 2.36, Si36 2.36, Si33 2.36", "Si49": "H73 1.50, F81 1.60, Si52 2.38, Si41 2.42", "F81": "Si49 1.60", "F82": "Si48 1.63"}, "hirshfeld_charges_e": {"Si48": 0.16, "Si49": 0.25, "F81": -0.2, "F82": -0.16}, "gap_eV": {"r²SCAN+rVV10": 1.79, "HSE06-D3(BJ)": 2.23}, "band_edges_from_the_vacuum_eV": {"r²SCAN+rVV10": {"highest_filled": -5.71, "lowest_empty": -3.92}, "HSE06-D3(BJ)": {"highest_filled": -5.98, "lowest_empty": -3.75}}, "dipole_e_Å": -0.15}]}, "structures": {"about": "Positions in Å of the reacting groups and the atoms that hold them, with the vacuum along +z. The minima and saddles are r²SCAN+rVV10's. The slab is periodic in its plane, so two bonded atoms may be printed a cell apart.", "the surface before the step": "Si33 0.00 5.54 12.43; Si36 2.77 2.77 12.15; Si41 4.25 6.84 13.64; Si48 1.47 4.07 13.64; Si49 3.30 5.01 14.83; Si52 5.01 3.30 14.83; Si56 0.53 2.24 14.83; H73 2.95 5.37 16.23", "the surface after the step": "Si33 -0.09 5.54 12.32; Si36 2.79 2.81 12.18; Si41 4.36 6.85 13.79; Si48 1.24 4.00 13.52; Si49 4.30 5.26 15.60; Si52 5.22 3.17 14.93; Si56 0.47 2.20 14.81; H73 5.48 5.70 16.42; F81 3.14 5.25 16.71; F82 1.99 5.03 14.53"}, "run_times": ["r²SCAN+rVV10 relaxation in VASP, with the learned potential PET-MAD choosing the steps (80 atoms): 465 s on 16 vCPUs (AMD EPYC).", "r²SCAN+rVV10 single point in VASP, after a rough start in RPBE, 7 runs (80 to 82 atoms): 207 to 2,768 s each on 32 vCPUs (AMD EPYC, Intel Xeon).", "search for the step's paths with the learned potential PET-MAD and D3(BJ), 2 runs (82 atoms): 809 to 6,742 s each on 16 vCPUs (AMD EPYC).", "starts for a second search with the learned potential PET-MAD and D3(BJ), 2 runs (82 atoms): 241 to 334 s each on 8 vCPUs (AMD EPYC).", "searches for saddles and their ends with a learned potential, and not DFT, 2 runs (82 atoms): 117 to 394 s each on one shared H100.", "search for the lowest product with the learned potential PET-MAD and D3(BJ) (82 atoms): 243 s on 16 vCPUs (AMD EPYC).", "r²SCAN+rVV10 relaxation in VASP, with the learned potential PET-MAD choosing the steps, 4 runs (80 to 82 atoms): 253 to 381 s each on 32 vCPUs (AMD EPYC).", "r²SCAN+rVV10 relaxation of a molecule in VASP, with the learned potential PET-MAD choosing the steps (2 atoms): 123 s on 8 vCPUs (AMD EPYC).", "r²SCAN+rVV10 single point of a molecule in VASP, after a rough start in RPBE (2 atoms): 95 s on 8 vCPUs (AMD EPYC).", "rev-vdW-DF2 single point of a molecule in VASP, after a rough start in RPBE (2 atoms): 82 s on 8 vCPUs (AMD EPYC).", "RPBE single point of a molecule in VASP, after a rough start in RPBE (2 atoms): 48 s on 8 vCPUs (AMD EPYC).", "HSE06-D3(BJ) single point of a molecule in VASP, after a rough start in RPBE (2 atoms): 30 s on 8 vCPUs (AMD EPYC).", "rev-vdW-DF2 single point in VASP, after a rough start in RPBE, 4 runs (80 to 82 atoms): 189 to 357 s each on 16 vCPUs (AMD EPYC, Intel Xeon).", "RPBE single point in VASP, after a rough start in RPBE, 4 runs (80 to 82 atoms): 120 to 186 s each on 16 vCPUs (AMD EPYC, Intel Xeon).", "HSE06-D3(BJ) single point in VASP, after a rough start in RPBE, 4 runs (80 to 82 atoms): 529 to 1,357 s each on 32 vCPUs (AMD EPYC).", "r²SCAN+rVV10 force constants by finite differences in VASP, 4 runs (80 to 82 atoms): 3,687 to 4,973 s each on 32 vCPUs (AMD EPYC, Intel Xeon).", "r²SCAN+rVV10 force constants by finite differences in VASP (2 atoms): 323 s on 8 vCPUs (AMD EPYC).", "r²SCAN+rVV10 search for saddles and their ends in VASP, with the learned potential PET-MAD choosing the steps (82 atoms): 4,844 s on 32 vCPUs (AMD EPYC).", "search for open lines to the bond with the learned potential PET-MAD and D3(BJ) (82 atoms): 590 s on 16 vCPUs (AMD EPYC).", "r²SCAN+rVV10 search for a direct attack in VASP, with the learned potential PET-MAD choosing the steps (82 atoms): 1,723 s on 32 vCPUs (AMD EPYC).", "search for an intact product with the learned potential PET-MAD and D3(BJ) (82 atoms): 195 s on 16 vCPUs (Intel Xeon)."]}